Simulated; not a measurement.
{"formula": "Rb2BeSiO4", "space_group": "Fddd", "property": "Bader charges", "method": {"name": "r²SCAN, with Bader's analysis of the density", "program": "our DFT code", "known_error": "In our tests on over 100 crystals, our DFT code's and VASP's mean charges of an element differed by 0.01 e in the median, and by about 0.3 e at most, in perchlorates, where our DFT code's match a calculation with all the electrons."}, "notes": ["A Bader charge is not an oxidation state: in a salt it's usually smaller, and in an alloy it also counts how the atoms share the space.", "Our own script averages the atoms' charges, and gives any maximum of the density on a bond between two like atoms of a non-metal or metalloid to those atoms.", "The remaining notes are on the crystal's structure and ground state.", "The gap in r²SCAN is typically 20 to 30% too narrow, by our tests."], "caution": "The crystal's structure or ground state is in some doubt; see the notes after the results.", "structure": {"origin_choice": 2, "cell": {"a": 4.434, "b": 11.487, "c": 20.181}, "sites": [["Rb", "16g", 0.125, 0.125, 0.2969], ["Be", "8a", 0.125, 0.125, 0.125], ["Si", "8b", 0.125, 0.125, 0.625], ["O", "32h", 0.1221, 0.2987, 0.8332]], "relaxed_in": "r²SCAN", "starting_structure": "a calculated one from the Alexandria database"}, "values": {"mean_charges_e": {"Rb": 0.88, "Be": 1.75, "Si": 3.28, "O": -1.7}, "mean_basin_volumes_Å3": {"Rb": 25.7, "Be": 1.4, "Si": 2.9, "O": 18.2}}, "ground_state": {"method": "r²SCAN", "program": "our DFT code", "energy_above_hull_meV_per_atom": 54, "magnetic_order": "none"}, "notes_on_the_results": {"notes": ["The remaining notes are on the crystal's structure and ground state.", "The crystal lies 54 meV per atom above another structure of this formula, one from our own calculations in space group Cmc2_1."]}, "run_times": {"this_property": ["Our DFT code, r²SCAN single point with Bader charges (16 atoms, 160 k-points): 42 s on 4 vCPUs (Intel Xeon)."]}}